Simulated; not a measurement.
{"formula": "Y2IrGe6", "space_group": "Cmce", "property": "Mössbauer parameters", "of": {"nucleus": "193Ir"}, "method": {"name": "r²SCAN", "program": "dft", "known_error": "These runs use's own PAW data, which differ from the ground state's."}, "notes": ["Spin–orbit coupling is left out, which can move the gradients at and beside Ir. In our tests it moved some heavy elements' by next to nothing, and Bi's in Bi₂Se₃ by over half."], "values": {"sites": {"Ir": {"isomer_shift_mm_per_s": -0.08, "quadrupole_splitting_mm_per_s": -1.87, "Vzz_1e21_V_per_m2": -11.7, "asymmetry": 0.46, "Vzz_axis": "along c (towards a neighbouring Ge)"}}}, "structure": {"cell": {"a": 8.09, "b": 7.979, "c": 22.067}, "sites": [["Y", "16g", 0.2504, 0.1232, 0.0843], ["Ir", "8f", 0, 0.1253, 0.8608], ["Ge", "8f", 0, 0.0997, 0.3061], ["Ge", "8f", 0, 0.1205, 0.5377], ["Ge", "8f", 0, 0.127, 0.9691], ["Ge", "8f", 0, 0.1492, 0.1936], ["Ge", "16g", 0.2264, 0.1259, 0.6939]], "relaxed_in": "r²SCAN", "starting_structure": "a guess, made by putting other elements into another crystal's structure, and relaxing or resizing it with learned potentials"}, "ground_state": {"method": "r²SCAN", "program": "dft", "energy_above_hull_meV_per_atom": 0, "magnetic_order": "none"}, "notes_on_the_results": {"notes": ["The parameters are for atoms at rest. Velocities are for the γ ray of 73 keV. The splitting has the sign of eQVzz, for the ground level's tabulated quadrupole moment Q of +751 mb (Stone, IAEA, INDC(NDS)-0833, 2021).", "By Löwdin's projections in the DFT code, Ir's d orbitals hold 8.09 electrons, and dxy + dx²−y² − (dxz + dyz)/2 − dz² is −0.19, with z along the axis of Vzz. These counts move charge from anions to cations, so they compare only between sites with like neighbours, and to about 0.03 electron. A positive imbalance makes Vzz more positive, but uneven p orbitals, which aren't counted, often outweigh it.", "The isomer shift is against Ir metal, from the density at the nucleus by a straight line that is fitted to the measured shifts of 7 sites. So few sites make the known error itself unsure, and five of them are complex ions, which we calculated in salts of our own choice."]}, "run_times": {"this_property": ["r²SCAN single point with electric field gradients (36 atoms, 196 k-points): 47 s on 16 vCPUs (Intel Xeon).", "r²SCAN single point with electric field gradients on a coarser k-mesh as a check (36 atoms, 72 k-points): 78 s on 4 vCPUs (Intel Xeon).", "r²SCAN single point (36 atoms, 144 k-points): 2.0 min on 16 vCPUs (Intel Xeon).", "Together these used 50 vCPU-minutes."]}}